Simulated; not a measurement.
{"formula": "C10H17IO5", "space_group": "P2_1", "property": "orbital make-up of the electronic states", "method": {"name": "r²SCAN+rVV10, with Löwdin's projections of the states", "program": "our DFT code", "known_error": "In our tests on 61 crystals, our DFT code and VASP agreed within 0.05 eV on a centre and 1 point on a share nine times in ten, but another choice of orbitals often changes a share by 10 to 60% of itself, and typically moves a centre by 0.1 eV, or by 0.3 for an early metal's d and 0.7 for a metal's p."}, "notes": ["Our DFT code projects the states on free atoms' orbitals, made orthogonal by Löwdin's method, and our own script averages over energy, so counts and shares are approximate.", "A shell's centre is the mean energy of the middle 80% of its filled states, over all its element's atoms, and its marks are the means around their 10% and 90% points. Its count includes its share of the bonds, so a formally empty shell has one too.", "What a shell has below the lowest energy that is counted, as in the 2s bands of N, O and F, is left out, so its count can be short.", "Energies are from the valence-band top, and states are counted down to −12 eV. A shell may have gaps between its marks, so its centre is a mean and needn't be a level. Weight in a distant band can pull a mark far out, and the centre too.", "The shares of the highest filled and the lowest empty state are means over any states that are degenerate with them. Those within 0.3 eV can differ, since a flatter band nearby can outweigh that state.", "The rest of the states lies in shells that aren't named, such as most elements' outer s, or in no orbital, as between the atoms.", "These states are calculated without spin–orbit coupling, which would split I 5p.", "The remaining notes are on the crystal's structure and ground state.", "In a crystal of molecules, the gap in r²SCAN+rVV10 was typically 35 to 45% narrower than by G₀W₀ in our tests.", "With spin–orbit coupling a gap in r²SCAN+rVV10 is usually too narrow, so it needn't be nearer the real one than the gap without."], "values": {"filled_shells": {"C 2p": {"electrons_per_atom": 2.7, "centre_eV": -4.96, "lower_mark_eV": -8.8, "upper_mark_eV": -2.0}, "H 1s": {"electrons_per_atom": 0.7, "centre_eV": -4.89, "lower_mark_eV": -9.7, "upper_mark_eV": -1.8}, "O 2p": {"electrons_per_atom": 4.5, "centre_eV": -3.57, "lower_mark_eV": -8.5, "upper_mark_eV": -0.5}, "I 5p": {"electrons_per_atom": 5.0, "centre_eV": -0.87, "lower_mark_eV": -3.5, "upper_mark_eV": -0.1}}, "shares_within_0.3_eV_of_the_valence_band_top_percent": {"O 2p": 42, "I 5p": 33, "C 2p": 18, "H 1s": 5, "the rest": 3}, "shares_within_0.3_eV_of_the_conduction_band_bottom_percent": {"I 5p": 36, "C 2p": 35, "H 1s": 4, "O 2p": 2, "the rest": 23}, "shares_of_the_highest_filled_state_percent": {"O 2p": 44, "I 5p": 28, "C 2p": 19, "H 1s": 6, "the rest": 2}, "shares_of_the_lowest_empty_state_percent": {"C 2p": 36, "I 5p": 35, "H 1s": 4, "O 2p": 2, "the rest": 23}}, "structure": {"cell": {"a": 8.116, "b": 10.34, "c": 8.172, "beta": 117.87}, "sites": [["C", "2a", 0.0398, 0, 0.4218], ["C", "2a", 0.0517, 0.8521, 0.2139], ["C", "2a", 0.0814, 0.3559, 0.9914], ["C", "2a", 0.1371, 0.0591, 0.3197], ["C", "2a", 0.142, 0.7211, 0.2786], ["C", "2a", 0.1784, 0.9598, 0.6173], ["C", "2a", 0.3039, 0.1446, 0.4375], ["C", "2a", 0.3067, 0.0737, 0.7152], ["C", "2a", 0.3733, 0.3646, 0.5198], ["C", "2a", 0.4389, 0.0377, 0.9118], ["H", "2a", -0.009, 0.8567, 0.648], ["H", "2a", 0.0094, 0.3257, 0.0688], ["H", "2a", 0.0367, 0.645, 0.2352], ["H", "2a", 0.0385, 0.1153, 0.2], ["H", "2a", 0.0664, 0.5634, 0.5746], ["H", "2a", 0.1349, 0.4537, 0.0344], ["H", "2a", 0.1989, 0.291, 0.0231], ["H", "2a", 0.2233, 0.7191, 0.4292], ["H", "2a", 0.235, 0.7008, 0.2193], ["H", "2a", 0.2248, 0.1596, 0.7101], ["H", "2a", 0.2672, 0.8825, 0.6092], ["H", "2a", 0.3023, 0.4576, 0.4936], ["H", "2a", 0.3637, 0.0103, 0.987], ["H", "2a", 0.4007, 0.1483, 0.3783], ["H", "2a", 0.4549, 0.3484, 0.6685], ["H", "2a", 0.4656, 0.3642, 0.4563], ["H", "2a", 0.4675, 0.4602, 0.0816], ["O", "2a", 0.0504, 0.39, 0.6883], ["O", "2a", 0.0883, 0.919, 0.7202], ["O", "2a", 0.1966, 0.9466, 0.2621], ["O", "2a", 0.2314, 0.2684, 0.4357], ["O", "2a", 0.4125, 0.0987, 0.6191], ["I", "2a", 0.3806, 0.6949, 0.9356]], "relaxed_in": "r²SCAN+rVV10", "starting_structure": "a measured one from the Crystallography Open Database"}, "ground_state": {"method": "r²SCAN+rVV10", "program": "our DFT code", "energy_above_hull_meV_per_atom": 207, "magnetic_order": "none"}, "run_times": {"this_property": ["Our DFT code, r²SCAN+rVV10 single point with density of states (66 atoms, 48 k-points, 384-point k-mesh for the density of states): 3.1 min on 16 vCPUs (AMD EPYC)."]}}